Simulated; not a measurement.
{"formula": "Ba4ZnPu3O12", "space_group": "P-1", "property": "magnetic ordering temperature, exchange couplings and magnons", "method": {"name": "r²SCAN+U (U = 1 eV on Pu) fit to collinear orders' energies, with a classical Monte Carlo", "program": "The DFT code and UppASD 6.0.2", "known_error": "Our tests had too few crystals with such spins to give its error."}, "notes": ["The couplings are from the energies of collinear orders, with the relaxed crystal held. 55 runs were made, in cells of up to 40 atoms. The k-meshes have 16 to 27 points.", "The Curie–Weiss temperature is much rougher than an ordering temperature, and can have the wrong sign where couplings compete.", "With a U the couplings and magnons may still be too strong. Classical spins order too low, which can hide that in the temperature.", "An element's sites are numbered as they come in the structure.", "The remaining notes are on the crystal's structure and ground state.", "The crystal's structure is within 0.1 Å of space group I4/m.", "r²SCAN+U can choose the wrong magnetic order, or give one to a crystal that really has none.", "With a U, an order of the f orbitals can distort a crystal far more than it really does."], "caution": "The crystal's structure or ground state is in some doubt; see the notes after the results.", "values": {"curie_temperature_K": null}, "structure": {"cell": {"a": 7.452, "b": 7.454, "c": 7.465, "alpha": 109.75, "beta": 109.38, "gamma": 109.21}, "sites": [["Ba", "1a", 0, 0, 0], ["Ba", "1e", 0.5, 0.5, 0], ["Ba", "1f", 0.5, 0, 0.5], ["Ba", "1g", 0, 0.5, 0.5], ["Zn", "1b", 0, 0, 0.5], ["Pu", "1c", 0, 0.5, 0], ["Pu", "1d", 0.5, 0, 0], ["Pu", "1h", 0.5, 0.5, 0.5], ["O", "2i", 0.0339, 0.2632, 0.7944], ["O", "2i", 0.2428, 0.2423, 0.4985], ["O", "2i", 0.2468, 0.5388, 0.2848], ["O", "2i", 0.2495, 0.7519, 0.0011], ["O", "2i", 0.2643, 0.965, 0.7289], ["O", "2i", 0.4576, 0.248, 0.2029]], "relaxed_in": "r²SCAN+U (U = 1 eV on Pu)", "starting_structure": "a calculated one from the Alexandria database"}, "ground_state": {"method": "r²SCAN+U", "program": "dft", "energy_above_hull_meV_per_atom": 22, "magnetic_order": "ferrimagnetic"}, "notes_on_the_results": {"notes": ["Because of the f moments of Pu, none of the figures below is given as a value.", "They are fitted to E = −Σ J e·e over pairs of unit vectors, so a positive J favours parallel spins. There are 30 couplings, out to 8.6 Å, which take in those of longer bonds. Of the couplings, 17 are too small to tell from none, and taken as none. The fit misses the energies by 0.04 meV per spin, where those energies span 15 meV per spin. The spins are Pu1 3.0, Pu3 4.0 and Pu2 3.0 μB, by the orders' net moments. Spin–orbit coupling is left out, and the functional describes the f moments of Pu badly, so what follows may be far from the truth.", "The chief couplings in meV, each with the first atom's number of such neighbours and how their spins lie: Pu3–Pu2 −3.73 (2 at 4.29 Å, opposed), +0.23 (4 at 6.10 Å, opposed); Pu1–Pu3 +1.32 (2 at 4.31 Å, parallel), +0.33 (2 at 6.09 Å, parallel), +0.32 (2 at 6.09 Å, parallel); Pu1–Pu2 −5.93 (2 at 4.32 Å, opposed), −0.16 (2 at 6.08 Å, opposed); Pu1–Pu1 −0.07 (2 at 8.58 Å, parallel), −0.06 (2 at 8.63 Å, parallel); Pu3–Pu3 +0.10 (2 at 8.58 Å, parallel), +5.63 (2 at 8.62 Å, parallel); Pu2–Pu2 −0.12 (2 at 8.62 Å, parallel).", "All of one atom's couplings add up to: Pu1 +15.8, Pu3 +21.9, Pu2 +18.5 meV. In such a sum each counts as positive where it favours this order. In the model, parallel spins lie 12 meV per spin above this order, with the structure held.", "In the model this order is stable against every small turn, so no spiral, canting or other order lies lower.", "In a classical Monte Carlo (UppASD) it orders at 49 K, against 74 K in mean field. The Curie–Weiss temperature is −12 K for these classical spins. In a ferrimagnet the Curie–Weiss temperature describes only the susceptibility far above the transition, and says little about the transition itself.", "Magnons, by UppASD's linear spin-wave theory without anisotropy: their band is 17 meV wide, and the stiffness D of ħω = Dq² is 127 meV Å², the geometric mean of three principal values that run from 84 to 220. That is an exchange stiffness A of 0.64 pJ/m.", "With the same couplings, quantum spins that all had one S would have mean-field and Curie–Weiss temperatures (S + 1)/S times as large as these classical ones. But the model's moments differ in size, and if the real spins do too, no such factor holds.", "The remaining notes are on the crystal's structure and ground state.", "The crystal's relaxation began in space group Im-3m with 20 atoms in the primitive cell, and didn't keep that symmetry.", "The ground state's moments on plutonium are the spins alone, without the orbital moments that spin–orbit coupling brings. The real moments on plutonium, and their order, may be quite different, or they may vanish."]}, "run_times": {"this_property": ["r²SCAN+U single point, 55 runs (spin-polarised): from 46 s (20 atoms, 3×3×3 k-mesh) to 35 min (40 atoms, 16 k-points) on 16 vCPUs, summing to 8.0 h.", "UppASD, classical Heisenberg Monte Carlo temperature scan with the model's ground state and spin waves (3 spins and 21 couplings per cell, supercells of some thousands of spins): 23 s on 16 vCPUs (AMD EPYC).", "Together these used 128 vCPU-hours."]}}